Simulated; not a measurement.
{"formula": "Mg2NiWO6", "space_group": "R3", "property": "band gap", "method": {"name": "HSE06, without phonons or spin–orbit coupling, but for the values that name the coupling", "program": "dft", "known_error": "In our tests on 44 magnetic insulators of 3d metals, HSE06 missed the measured gap, mostly an edge of absorption, by 0.7 eV on average, and was usually too wide."}, "notes": ["Whether the gap is direct is judged in the zone of the magnetic cell, which is twice as large as the crystal's primitive cell and folds its bands.", "Excitations within a partly filled d shell can absorb light far below this gap.", "That is with the moments along c, and is only an estimate, since a magnet's band edges may be other states in the two methods.", "The remaining notes are on the crystal's structure and ground state.", "r²SCAN+U can choose the wrong magnetic order, or give one to a crystal that really has none."], "values": {"band_gap_eV": 4.13, "gap_type": "indirect", "least_direct_gap_eV": 4.19, "band_gap_with_spin_orbit_eV": 4.02, "sizes_of_the_largest_moments_within_atomic_spheres_μB": {"Ni": 1.71}}, "structure": {"cell": {"a": 5.115, "c": 13.802}, "sites": [["Mg", "3a", 0, 0, 0], ["Mg", "3a", 0, 0, 0.5016], ["Ni", "3a", 0, 0, 0.2099], ["W", "3a", 0, 0, 0.7054], ["O", "9b", 0.0322, 0.3341, 0.7731], ["O", "9b", 0.0453, 0.6769, 0.2793]], "relaxed_in": "r²SCAN+U (U = 2.4 eV on Ni and 3 eV on W)", "starting_structure": "a calculated one from the Alexandria database"}, "ground_state": {"method": "r²SCAN+U", "program": "dft", "energy_above_hull_meV_per_atom": 51, "band_gap_eV": 3.26, "band_gap_with_spin_orbit_eV": 3.15, "magnetic_order": "antiferromagnetic"}, "notes_on_the_results": {"notes": ["The gap with spin–orbit coupling is HSE06's, less the 0.11 eV that the coupling takes from the gap in r²SCAN+U on this structure."]}, "run_times": {"this_property": ["HSE06 single point with band energies (20 atoms, 32 k-points, bands at 4 k-points, spin-polarised): 64 s on 16 vCPUs (AMD EPYC)."]}}